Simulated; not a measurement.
{"property": "XPS core-level shifts at a defect", "host": "zinc-blende InP", "formula": "InP", "space_group": "F-43m", "defect": "Bi on a site of In", "symbol": "Bi_In(0)", "charge": 0, "series": ["Core-level shifts of the host's atoms around a guest on a site of In in zinc-blende InP"], "method": "Every value is calculated by DFT, and not measured, in the plane-wave PAW program VASP 6.6.1. The cell has 216 sites, on a lattice from r²SCAN in our DFT code, with one mean-value k-point, a cutoff of 320 eV and the PAW files Bi_d, In and P_GW. The In that gets a hole has In_d instead, whose d shell is in the valence, both with the hole and without, but not in the relaxation or the table of atoms. The start is the lowest state of this charge in an earlier search of many sites, shapes and spins, in r²SCAN and HSE06. Its relaxation is in the meta-GGA r²SCAN, as a closed shell. That state's bonds, charges and core levels are used to choose at most three atoms, within 5.5 Å of the defect. On that structure, r²SCAN, the screened hybrid HSE06 and the GGA PBEsol give each one's binding energy as the difference of two total energies (ΔSCF), without and with a whole core hole. Its electron leaves the cell, the valence electrons relax, and the atoms and the other core electrons are held. The hole has no spin, and there is no spin–orbit coupling. Such an energy holds a constant of the PAW file, so only its shift is given, from a reference in the same supercell. Our own code aligns each cell with the perfect one by its far atoms' core levels, and takes out the potential of a charged defect's images, as Kumagai and Oba's point charges (Phys. Rev. B 89, 195205) in the crystal's calculated static permittivity. Bader charges are from critic2, with the smooth valence density summed in the whole density's basins, so they can differ from all-electron ones. The warm-ups start from neutral atoms' density, which in a charged cell draws a harmless warning from VASP's mixer (BRMIX).", "definitions": "A positive shift is to a higher binding energy. It's that between two peaks of one sample, with one Fermi level, in the limit of few defects. A defect that moves the Fermi level also moves all the peaks together, which isn't counted. A charged defect's own potential is counted, with no screening by free carriers or by a nearby defect of the other sign. The initial-state part is from the Kohn–Sham core level in the ground state, and the screening part is the rest, which is negative where the electrons screen the hole better than at the reference. The final state is the one that an SCF with a closed shell reached, and there are no satellites, widths or intensities. Few atoms lie beside a dilute defect, so a shift doesn't show that its peak could be seen. A small v is a vacancy.", "lab_check": "This method missed its lab check, whose mark was a mean miss of 25%. On 36 shifts of a host's atom with one or two known bonds changed, r²SCAN's mean miss was 0.63 eV, or 56% of the measured shifts' mean size (59% in HSE06 and 52% in PBEsol). Of the 34 that were measured at 0.3 eV or more, it gave 33 the right sign and 1 almost no shift, but it gave the smaller shift of Si–H in silicon the wrong sign. All are lines of O, C, Si, Ge or As, so no metal's line was checked, and none was measured at a lone defect in a bulk crystal. They are of the same bond at a surface, at an interface or in a film, where its strain, screening and charge differ. Our shift was too large in 13 of the 14 where our defect was charged (mostly O–H), and too small in 15 of the 22 where it was neutral. On 6 shifts between two forms of a guest, mostly in heavily doped or implanted samples, r²SCAN's mean miss was 2.55 eV (89%), with every sign right. Most of that miss is from two shifts in SiO₂ between forms of opposite charge, which it made about 2.5 times too large.", "known_error": "In our tests in r²SCAN, a cell about twice as large moved 35 shifts at 16 charged defects by a mean 0.02 eV (1.5% of their mean size) and at most 0.08, and 12 shifts at 6 neutral ones by a mean 0.04 eV (6%) and at most 0.15, at a deep defect in silicon. A cutoff of 600 eV with harder PAW files for the light elements moved 20 shifts by a mean 0.01 eV (0.7%). Like atoms' core levels in the perfect cells differ by up to 0.04 eV, and mostly by under 0.01, so a shift of under 0.1 eV means little. Searching 47 defects again, with three times the random moves, found a state that was over 0.1 eV lower at 5 of their 154 stable charges (3%), all in oxides.", "notes": ["Bi's own line isn't given, as this defect is the reference for Bi's other forms in this crystal.", "With one k-point, atoms that should be alike beside a deep defect in silicon can differ in their places and shifts, and the most shifted of them is the one given. This host's narrow gap probably gives it the same error.", "In our tests on a few gas molecules, the frozen core of this PAW file for P made P 2p shifts about 8% larger than all-electron ΔSCF's in PySCF."], "lines": [{"line": "P 2p", "atom": "P4", "which": "the P whose bonds the defect changes most, or one of several such, which is on or near a site of its own, 2.7 Å from the nearest part of the defect", "neighbours_in_r²SCAN": "3 In at 2.54 to 2.55 Å and 1 Bi at 2.75 Å", "Bader_charge_in_r²SCAN_e": -0.84, "against": "the line of P in the perfect crystal", "shift_eV": {"r²SCAN": -0.27, "HSE06": -0.3, "PBEsol": -0.24}, "agreement_between_methods": "The three methods agree on the sign. They span 0.06 eV, or 22% of their mean size.", "parts_in_r²SCAN_eV": {"initial_state": -0.09, "screening": -0.18}, "alignment_and_images_included_in_r²SCAN_eV": 0.03, "reference_sites_in_r²SCAN": [{"neighbours": "4 In at 2.56 Å", "Bader_charge_e": -0.82}]}, {"line": "In 3d", "atom": "In17", "which": "of the In at and around the defect, the one with the largest initial-state shift, which is on or near a site of its own, 4.2 Å from the nearest part of the defect", "neighbours_in_r²SCAN": "4 P at 2.54 to 2.56 Å", "Bader_charge_in_r²SCAN_e": 0.82, "against": "the line of In in the perfect crystal", "shift_eV": {"r²SCAN": -0.02, "HSE06": -0.02, "PBEsol": -0.01}, "agreement_between_methods": "The three methods agree that it's within 0.1 eV of zero. They span 0.01 eV.", "parts_in_r²SCAN_eV": {"initial_state": 0.0, "screening": -0.02}, "alignment_and_images_included_in_r²SCAN_eV": 0.04, "reference_sites_in_r²SCAN": [{"neighbours": "4 P at 2.56 Å", "Bader_charge_e": 0.82}]}], "structure_in_r²SCAN": {"shape": "One Bi lies on a 4-fold site of In, with 4 P at 2.74 to 2.75 Å.", "largest_force_eV_per_Å": 0.02, "triplet_above_the_closed_shell_at_this_structure_and_k_point_eV": 1.12, "nearest_and_most_shifted_atoms": {"columns": "atom, x, y and z (Å from the defect's middle), Bader charge (e), and initial-state shift (eV; In 3d and P 2p) from its own site in the perfect crystal, or for one of the defect's own atoms from its reference. The initial-state shifts of In are rough here, with the d shell frozen, which has moved them by up to 0.6 eV, or more than their size", "rows": ["Bi1 0.000 0.000 0.000 +0.86 –", "P2 -1.581 1.580 -1.580 -0.83 -0.04", "P3 -1.608 -1.574 1.572 -0.84 -0.09", "P4 1.574 1.608 1.574 -0.84 -0.09", "P5 1.572 -1.575 -1.609 -0.84 -0.09", "In6 2.979 0.014 2.977 +0.82 +0.00", "In7 -0.016 -2.980 2.977 +0.82 +0.00", "In8 2.978 -2.979 -0.017 +0.82 +0.00", "In9 -0.013 3.007 2.986 +0.82 -0.02", "In10 -0.003 2.995 -2.998 +0.82 +0.01", "In11 2.987 3.007 -0.014 +0.82 -0.02", "In12 -3.009 0.011 2.984 +0.82 -0.02", "In13 -2.997 0.002 -2.998 +0.82 +0.01", "In14 2.986 0.010 -3.009 +0.82 -0.02", "In15 -3.007 -2.988 -0.013 +0.82 -0.02", "In16 -2.999 2.997 -0.004 +0.82 +0.01", "In17 -0.012 -2.989 -3.010 +0.82 -0.02", "P18 1.466 -1.467 4.416 -0.82 +0.03", "P19 4.418 -1.467 1.464 -0.82 +0.03", "P20 -1.489 1.487 4.421 -0.82 +0.03", "P21 4.422 1.487 -1.491 -0.82 +0.03"]}, "primitive_cell_Å": ["2.9534 -2.9534 0.0000", "-2.9534 0.0000 -2.9533", "2.9534 2.9534 0.0000"], "supercell_matrix": [[-3, -6, -3], [-3, 0, 3], [-3, 0, -3]], "nearest_image_Å": 17.7}, "run_times": ["r²SCAN relaxation in VASP, with core levels and a triplet's single point (216 atoms): 1,236 s on 16 vCPUs (Intel Xeon).", "r²SCAN relaxation of the perfect cell in VASP, with core levels (216 atoms): 286 s on 16 vCPUs (Intel Xeon).", "r²SCAN single point in VASP, and its Bader charges in critic2, 2 runs (216 atoms): 446 to 562 s each on 16 vCPUs (AMD EPYC, Intel Xeon).", "r²SCAN single points without a core hole and with each, in VASP, from a semilocal warm-up, 4 runs (216 atoms): 763 to 1,343 s each on 16 vCPUs (AMD EPYC, Intel Xeon).", "HSE06 single point without a core hole, in VASP, from a semilocal warm-up, 4 runs (216 atoms): 2,159 to 2,945 s each on 16 vCPUs (AMD EPYC, Intel Xeon).", "HSE06 single point with a core hole, in VASP, from a semilocal warm-up, 4 runs (216 atoms): 1,913 to 2,738 s each on 16 vCPUs (AMD EPYC, Intel Xeon).", "PBEsol single points without a core hole and with each, in VASP, from a semilocal warm-up, 4 runs (216 atoms): 291 to 674 s each on 16 vCPUs (AMD EPYC, Intel Xeon).", "PBEsol single point without a core hole, in VASP, from a semilocal warm-up (216 atoms): 126 s on 16 vCPUs (Intel Xeon)."]}